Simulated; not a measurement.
{"formula": "YMg5Ag6", "space_group": "P2/m", "property": "optical response and colour of a metal", "method": {"name": "r²SCAN", "program": "dft", "known_error": "In our tests on 21 metals, its reflectance near 633 nm missed the measured one by 4 percentage points in the median, but by 19 to 28 in copper, TiN and AuAl₂, and in an earlier test by 38 in VN."}, "notes": ["The spectrum is that of independent particles, without local fields or spin–orbit coupling. The free electrons' damping isn't calculated, but taken as 0.1 eV. The transitions between bands are smeared by 0.1 eV, and their lifetimes, which would smooth peaks and dips, are left out.", "A reflectance is a flat surface's at normal incidence, and the colour is that of its mirror reflection in daylight. They and ε are means over polarisations. The film is free-standing and has that mean ε, and the sunlight is AM1.5G. The sphere is far smaller than the wavelength, and a value for a range is a mean over photon energy.", "r²SCAN puts the filled d bands of Ag too high, so any transitions from them begin too low, in a true metal by some tenths of an eV.", "The lowest plasmon is taken as the first energy at which ε₁ rises through zero with an ε₂ under 2, or under 5 if that zero is sharp. The strongest peak of energy loss can lie far higher. Over 8 eV ε₁ often grazes zero, so the plasmon can be many eV wide, and another zero could have counted. Its energy hasn't been tested against measurement."], "values": {"unscreened_plasma_energy_of_free_electrons_eV": 5.1, "least_unscreened_plasma_energy_over_polarisations_eV": 4.24, "polarisation_of_plasmon_and_onset": "in the direction in which the crystal conducts best", "lowest_plasmon_eV": 8.78, "interband_onset_eV": null, "reflectance_percent": {"450 nm": 72, "550 nm": 76, "633 nm": 76, "650 nm": 75}, "permittivity_at_633_nm": {"ε1": -18, "ε2": 15}, "interband_ε2": {"0.5 eV": 107, "0.75 eV": 71, "1 eV": 48, "1.25 eV": 36, "1.5 eV": 25, "2 eV": 15, "3 eV": 5.6, "5 eV": 3.7}, "plasmonic_quality_−ε1/ε2_at_633_nm": 1.1, "colour_CIELAB": {"L*": 90, "a*": -1, "b*": 3, "C*": 3}, "sunlight_absorbed_by_an_opaque_piece_percent": 22, "daylight_through_a_10_nm_film_percent": 27, "width_of_hyperbolic_range_eV": 0.0, "absorption_of_a_small_sphere_in_water_um2_per_um3": {"400 to 700 nm": 17, "700 to 1350 nm": 2.8}, "mean_interband_ε2_from_800_to_2500_nm": 53}, "structure": {"cell": {"a": 4.786, "b": 6.763, "c": 7.506, "beta": 108.37}, "sites": [["Y", "1a", 0, 0, 0], ["Mg", "1b", 0, 0.5, 0], ["Mg", "2m", 0.3289, 0, 0.6595], ["Mg", "2n", 0.3375, 0.5, 0.6782], ["Ag", "2j", 0.5, 0.2621, 0], ["Ag", "4o", 0.1749, 0.2649, 0.3451]], "relaxed_in": "r²SCAN", "starting_structure": "a calculated one from the Alexandria database"}, "ground_state": {"method": "r²SCAN", "program": "dft", "energy_above_hull_meV_per_atom": 29, "magnetic_order": "none"}, "notes_on_the_results": {"notes": ["The free electrons' plasma energy is 5.10 eV (5.5 along b, 5.4 along a and 4.2 perpendicular to the ab plane). The plasmon is given for light polarised in the direction in which the crystal conducts best. With the transitions between bands, the lowest plasmon lies at 8.78 eV, where that polarisation's ε₁ rises through zero and ε₂, with the free electrons' part, is 1.1.", "For light polarised in the direction in which the crystal conducts best, the ε₂ of the transitions between bands is already over 1 at 0.3 eV, the lowest energy that is looked at, so no onset is given. A clear window, in which it stays under 1 just above the plasmon, is looked for only where the plasmon lies under 5 eV.", "At 633 nm, by axis, ε is −21 + 17i perpendicular to the ab plane, −20 + 11i along b and −11 + 18i along a. Depending on the polarisation, the reflectance runs from 67 to 82%, a contrast of 15 points.", "Between 0.5 and 5 eV, a small sphere of it in water absorbs with its most prominent peak at 4.09 eV, where its cross-section for each volume is 133 μm² per μm³ and ε is −3.0 + 3.0i for the polarisation that absorbs most. The sphere's plasmon needs ε₁ near −3.5 and a small ε₂.", "The remaining notes are on the crystal's structure and ground state.", "The crystal's structure is within 0.1 Å of space group Cmmm."]}, "run_times": {"this_property": ["r²SCAN single point with independent-particle optics (12 atoms, 270 k-points, 135-point k-mesh for the optics, 162 bands, k·p interpolation between the k-points): 37 s on 16 vCPUs (AMD EPYC)."]}}